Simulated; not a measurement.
{"formula": "Zr2CoRhSb2", "space_group": "Pm", "property": "orbital make-up of the electronic states", "method": {"name": "r²SCAN, with Löwdin's projections of the states", "program": "our DFT code", "known_error": "In our tests on 61 crystals, our DFT code and VASP agreed within 0.05 eV on a centre and 1 point on a share nine times in ten, but another choice of orbitals often changes a share by 10 to 60% of itself, and typically moves a centre by 0.1 eV, or by 0.3 for an early metal's d and 0.7 for a metal's p."}, "notes": ["Our DFT code projects the states on free atoms' orbitals, made orthogonal by Löwdin's method, and our own script averages over energy, so counts and shares are approximate.", "A shell's centre is the mean energy of the middle 80% of its filled states, over all its element's atoms, and its marks are the means around their 10% and 90% points. Its count includes its share of the bonds, so a formally empty shell has one too.", "Energies are from the valence-band top, and states are counted down to −12 eV, or −17 for Zr 4d, Sb 5s and Sb 5p. A shell may have gaps between its marks, so its centre is a mean and needn't be a level. Weight in a distant band can pull a mark far out, and the centre too.", "The shares of the highest filled and the lowest empty state are means over any states that are degenerate with them. Those within 0.3 eV can differ, since a flatter band nearby can outweigh that state.", "The rest of the states lies in shells that aren't named, such as most elements' outer s, or in no orbital, as between the atoms. Most metals' empty p shells aren't projected on, so their neighbours' counts and shares take in part of that weight.", "These states are calculated without spin–orbit coupling, which would split Sb 5p.", "The remaining notes are on the crystal's structure and ground state.", "r²SCAN puts the magnetic metals Cr, Fe and Co too low in energy beside many of their compounds, so one that has been made can seem unstable, most of all where that element is among its competing phases."], "caution": "The crystal's structure or ground state is in some doubt; see the notes after the results.", "values": {"filled_shells": {"Zr 4d": {"electrons_per_atom": 3.1, "centre_eV": -2.09, "lower_mark_eV": -5.7, "upper_mark_eV": -0.5}, "Co 3d": {"electrons_per_atom": 8.0, "centre_eV": -1.29, "lower_mark_eV": -2.7, "upper_mark_eV": -0.6}, "Rh 4d": {"electrons_per_atom": 8.4, "centre_eV": -2.69, "lower_mark_eV": -4.3, "upper_mark_eV": -1.3}, "Sb 5s": {"electrons_per_atom": 1.5, "centre_eV": -9.95, "lower_mark_eV": -10.5, "upper_mark_eV": -7.2}, "Sb 5p": {"electrons_per_atom": 3.6, "centre_eV": -3.35, "lower_mark_eV": -5.0, "upper_mark_eV": -0.8}}, "shares_within_0.3_eV_of_the_valence_band_top_percent": {"Zr 4d": 46, "Co 3d": 27, "Sb 5p": 14, "Rh 4d": 7, "the rest": 6}, "shares_within_0.3_eV_of_the_conduction_band_bottom_percent": {"Zr 4d": 38, "Co 3d": 36, "Sb 5p": 12, "Rh 4d": 11, "the rest": 3}, "shares_of_the_highest_filled_state_percent": {"Zr 4d": 69, "Sb 5p": 11, "Co 3d": 10, "Rh 4d": 4, "the rest": 6}, "shares_of_the_lowest_empty_state_percent": {"Co 3d": 43, "Zr 4d": 34, "Rh 4d": 10, "Sb 5p": 10, "the rest": 2}}, "structure": {"cell": {"a": 7.583, "b": 4.37, "c": 14.507, "beta": 99.89}, "sites": [["Zr", "1a", 0, 0, 0], ["Zr", "1a", 0.2429, 0, 0.7488], ["Zr", "1a", 0.4907, 0, 0.4906], ["Zr", "1a", 0.7512, 0, 0.2493], ["Zr", "1b", 0.2388, 0.5, 0.248], ["Zr", "1b", 0.4859, 0.5, 0.9961], ["Zr", "1b", 0.7419, 0.5, 0.7458], ["Zr", "1b", 0.9916, 0.5, 0.49], ["Co", "1a", 0.0573, 0, 0.1862], ["Co", "1a", 0.3036, 0, 0.9351], ["Co", "1a", 0.8063, 0, 0.4308], ["Co", "1b", 0.3035, 0.5, 0.4303], ["Rh", "1a", 0.554, 0, 0.6821], ["Rh", "1b", 0.0547, 0.5, 0.6829], ["Rh", "1b", 0.5566, 0.5, 0.1851], ["Rh", "1b", 0.8063, 0.5, 0.9353], ["Sb", "1a", 0.1195, 0, 0.3706], ["Sb", "1a", 0.3625, 0, 0.1212], ["Sb", "1a", 0.6112, 0, 0.8736], ["Sb", "1a", 0.8658, 0, 0.614], ["Sb", "1b", 0.1235, 0.5, 0.8738], ["Sb", "1b", 0.3642, 0.5, 0.614], ["Sb", "1b", 0.6186, 0.5, 0.3738], ["Sb", "1b", 0.8756, 0.5, 0.1249]], "relaxed_in": "r²SCAN", "starting_structure": "a calculated one from the Open Quantum Materials Database"}, "ground_state": {"method": "r²SCAN", "program": "our DFT code", "energy_above_hull_meV_per_atom": 12, "magnetic_order": "none"}, "notes_on_the_results": {"notes": ["The remaining notes are on the crystal's structure and ground state.", "Without spin–orbit coupling, a narrow gap in r²SCAN of a compound of Sb, Te, Hg or Tl can be too wide as well as too narrow."]}, "run_times": {"this_property": ["Our DFT code, r²SCAN single point with density of states (24 atoms, 72 k-points, 416-point k-mesh for the density of states): 3.8 min on 16 vCPUs (AMD EPYC)."]}}